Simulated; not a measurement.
{"film": "amorphous In–Zn oxide (In:Zn = 2:1)", "defect": "one H in an oxygen vacancy", "method": "Plane-wave PAW DFT in VASP 6.6.1, with the potentials In_d, Ga_d_GW, Zn, O and H, at 450 eV, in a periodic amorphous cell of about 72 metal atoms, made self-consistent at the one k-point (¼, ¼, ¼). Each run begins with a rough one in PBEsol, which in a charged cell gives a BRMIX warning, as it starts from neutral atoms. Every run is a single point at a structure that r²SCAN relaxed in our DFT code, in a cell that a learned potential had quenched. A defect's structure is a minimum from a search about one site. It needn't be the lowest there, nor its charge the stable one. The cell has one defect for about 100 O, and a uniform background cancels any charge. Its O are matched to the perfect film's by the least movement, which also names any vacant site, and a distance from the defect is from the nearest of that site and its H. r²SCAN and LAK are meta-GGAs, and HSE06 is a screened hybrid. A shift is a core electron's binding energy, as XPS sees it, less its element's mean in the perfect cell. An initial-state shift has no hole, and is that of the depth of r²SCAN's 1s level, for the metals too. A shift with the hole comes from the cost in total energy of taking an electron from one atom's O 1s, In 3d, Ga 2p or Zn 2p shell and out of the cell, while the valence electrons relax, without spin, and the atoms and the other core electrons are held. That cost less the 1s level's depth is set against its mean over eight O, or two atoms of that metal, drawn at random from the perfect cell, and the difference is added to the initial-state shift. A defect's cell is aligned with the perfect one on the levels of the half of the atoms that lie furthest from the defect. The atoms described are any hydroxyl's O, the nearest metal to any H on metal and, where electrons are trapped, the nearby metal or pair of metals whose spheres gain most s electrons in r²SCAN. Beside an H, those must also match the metals that hold the electrons in our DFT code. If that leaves no O or no metal, the most changed one is added, which is that within 4 Å whose 1s level the defect moves most, up or down. In, Ga and Zn count as bonded to O within 2.65, 2.35 and 2.5 Å, and to H within 2.45, 2.2 and 2.25, and H to O within 1.3.", "film's_making": "The film is modelled by 8 cubic, periodic and stoichiometric cells of 168 atoms, with no surface and no hydrogen of their own. A learned potential cooled each from a melt, at 30 K/ps from 1,900 to 700 K, at no pressure. Most compositions were cooled more slowly, but those like this one then tend to crystallise. r²SCAN relaxed the cells to zero pressure, though a cube keeps a shear stress of about 1 GPa, and aged them: it put a vacancy (neutral, and +2) or a proton at each O, or a hydride beside each metal atom, relaxed, undid that and relaxed again, and kept any form that was over 0.04 eV lower with no O–O or metal–metal bond. A wider search can still find lower ones. A sputtered or ALD film isn't made so, and its structure may differ.", "known_errors": "An initial-state shift can have the wrong sign beside a defect: in our first 450 or so defects, r²SCAN's hole added 0.4 to 1.0 eV at a hydroxyl, and took 0.3 to 1.0 eV from a metal with trapped electrons, 0.2 ± 0.1 from a hydride's metal and 0.1 ± 0.2 from an O beside a vacancy. Beside a charged defect that was alone, with no free carriers, the shifts would be roughly 0.2 eV higher for each positive charge and lower for each negative one, which can be 100% of them, and that isn't added. The few drawn atoms leave the zero of the shifts with a hole unsure by about 0.04 eV, or 8% of a shift of 0.5 eV. In five defects' cells, a cutoff of 600 eV or four k-points moved r²SCAN's shifts by at most 0.01 eV, or 2% of their mean size. Between gases, such shifts were within about 5% of those of PySCF with all electrons, though each metal had only two or three gases. No larger cell was tried, and no second code has repeated a film.", "lab_check": "Against hydroxyls' measured O 1s shifts in eight crystalline hydroxides and oxyhydroxides, r²SCAN's were 14% (0.16 eV) off on average, mostly too small, which passes our bar of 25%. LAK's and HSE06's were 12% off. In amorphous InGaZnO₄, ZnGa₂O₄ and ZnAl₂O₄, seven separations of O 1s from a metal's line, less the same in that metal's own oxide, were 92% (0.23 eV) off in r²SCAN, which misses that bar, though the sources themselves scatter by 0.1 to 0.3 eV. The shifts of metal–metal bonds in GaSe and InSe had the right sign and were 33% too small, but are too few for a test. No shift at a vacancy or a hydride was checked.", "series": "XPS shifts: single H atoms in oxygen vacancies in amorphous In–Zn oxide (In:Zn = 2:1)", "cell": {"name": "cell 3, site 109, from a later search", "atoms_with_no_defect": "In48 Zn24 O96", "side_Å": 13.03, "film's_density_g/cm³": 6.48}, "charge": "−1", "hydrogen_is": "H on metal", "metals_about_the_vacant_site_in_the_perfect_film": "In4", "atoms_within_4_Å_of_the_defect_or_described_below,_by_their_numbers_in_this_cell,_xyz_in_Å": "the vacant site: 2.16 0.13 -1.17; H 167: 0.00 0.00 0.00; In 24: 0.74 -0.14 -1.76; In 25: 3.14 1.49 -2.02; In 8: -1.44 1.26 0.28; In 38: 3.33 -1.64 -2.34; In 42: 3.36 0.34 1.09; O 162: -0.34 -2.01 -1.72; O 151: 4.17 -1.40 -0.29; O 135: 0.12 2.69 -0.04; O 106: 3.98 1.91 -0.17; O 131: 1.57 -1.20 -3.48; O 157: -2.35 -0.62 1.26; In 20: -2.07 -1.82 -0.48; O 105: -2.52 0.26 -1.22; O 140: 4.69 0.02 -2.67; O 99: -0.19 0.15 3.09; O 102: -0.22 1.49 -2.80; O 73: 2.37 -1.40 1.76; O 159: 2.65 1.39 -4.19; O 79: 2.51 -3.43 -1.29; Zn 67: 0.50 3.21 -1.94; O 123: 2.47 3.52 -2.37; O 95: 2.30 1.78 2.19; In 4: 3.12 -2.93 0.63; O 120: -1.08 -3.48 0.54; In 31: -1.62 -1.48 3.04; Zn 48: 1.25 -1.33 3.28; O 158: -2.38 2.19 2.00; Zn 65: 0.68 1.47 -4.55", "about_this_form": ["A wider search in r²SCAN has since found a lower form at this site and charge.", "In r²SCAN this form's highest filled level lies over the conduction edge or within 0.3 eV of it, so in a larger cell the band may take its electrons.", "Its H is bonded as at charge +1, and metals nearby trap the two further electrons. Except in Ga-rich films with no In, such forms nearly always lie over their site's form at +1 in HSE06, even with the Fermi level at the conduction edge."], "atoms": [{"line": "O 1s of atom 105", "is": "the most changed O within 4 Å", "neighbours_(and_how_many_O_each_metal_has)": "In at 2.11 Å (5 O), In at 2.15 Å (6 O), In at 2.26 Å (6 O)", "from_the_defect_Å": 2.81, "in_the_perfect_film": "In at 2.08 Å (5 O), In at 2.23 Å (6 O), In at 2.24 Å (5 O), In at 2.28 Å (6 O)", "moved_from_there_Å": 0.79, "initial-state_shift_in_r²SCAN_eV": -0.55, "of_which_the_change_from_the_perfect_film_eV": -0.64, "shift_with_the_hole_eV": {"r²SCAN": -0.75, "LAK": -0.77, "HSE06": -0.79}}, {"line": "In 3d of atom 24", "is": "a metal with a share of the trapped electrons", "neighbours": "O at 2.16, 2.17 and 2.19 Å; H at 1.91 Å; nearest metal In at 2.91 Å", "from_the_defect_Å": 1.56, "in_the_perfect_film": "O at 2.09, 2.10, 2.11, 2.13 and 2.24 Å; nearest metal In at 3.12 Å", "moved_from_there_Å": 0.56, "s_electrons_gained_in_r²SCAN": 0.11, "initial-state_shift_in_r²SCAN_eV": 0.28, "of_which_the_change_from_the_perfect_film_eV": 0.52, "shift_with_the_hole_eV": {"r²SCAN": -0.42, "LAK": -0.46, "HSE06": -0.44}}, {"line": "In 3d of atom 25", "is": "a metal with a share of the trapped electrons", "neighbours": "O at 2.07, 2.16, 2.23 and 2.24 Å; nearest metal In at 2.91 Å", "from_the_defect_Å": 1.88, "in_the_perfect_film": "O at 2.04, 2.13, 2.17, 2.18 and 2.19 Å; nearest metal In at 3.10 Å", "moved_from_there_Å": 0.32, "s_electrons_gained_in_r²SCAN": 0.09, "initial-state_shift_in_r²SCAN_eV": 0.23, "of_which_the_change_from_the_perfect_film_eV": 0.26, "shift_with_the_hole_eV": {"r²SCAN": -0.36, "LAK": -0.37, "HSE06": -0.38}}], "other_atoms_within_4_Å": {"columns": "the atom (and its neighbours), its distance from the defect in Å, its initial-state shift in r²SCAN, and the change in that from the perfect film, in eV", "rows": ["In 8 (5 O and 1 H, was 5 O) 1.93 0.07 -0.29", "In 38 (5 O, was 6 O) 2.43 0.14 0.30", "In 42 (5 O, was 6 O) 2.57 0.20 0.39", "O 162 (In4) 2.67 -0.24 0.15", "O 151 (In3Zn) 2.67 0.13 0.37", "O 135 (In2Zn) 2.69 -0.44 -0.26", "O 106 (In3) 2.73 -0.10 0.17", "O 131 (In3) 2.74 -0.69 0.14", "O 157 (In3Zn) 2.74 0.03 -0.47", "In 20 (6 O) 2.80 -0.28 -0.07", "O 140 (In4) 2.95 0.19 0.08", "O 99 (In3Zn) 3.10 -0.42 -0.12", "O 102 (In2Zn2) 3.18 0.21 0.07", "O 73 (In2Zn) 3.26 0.30 0.27", "O 159 (In3Zn) 3.31 -0.29 -0.06", "O 79 (In4) 3.58 0.41 0.11", "Zn 67 (4 O) 3.58 -0.08 0.02", "O 123 (In3Zn) 3.61 0.05 -0.07", "O 95 (In3) 3.64 -0.06 0.20", "In 4 (4 O) 3.67 0.59 0.21", "O 120 (In3Zn) 3.68 -0.27 -0.01", "In 31 (5 O) 3.75 0.15 -0.17", "Zn 48 (4 O) 3.76 0.05 0.03", "O 158 (In3Zn) 3.80 0.38 -0.12", "Zn 65 (4 O) 3.93 -0.41 0.06"]}, "initial-state_shifts_in_r²SCAN_of_the_cell's_95_O": {"mean_change_from_the_perfect_film_of_the_17_within_4_Å_eV": -0.01, "greatest_eV": {"here": 0.79, "at_the_same_sites_in_the_perfect_film": 0.76}, "number_over_+0.8_eV": {"here": 0, "at_the_same_sites_in_the_perfect_film": 0}}, "rough_addition_to_the_shifts_beside_the_defect_if_it_were_alone,_with_no_background_or_free_carriers,_as_a_point_charge_in_the_film's_calculated_static_permittivity_eV": -0.18, "mean_seconds_for_one_hole_on_16_vCPUs,_with_the_last_two_starting_from_r²SCAN's_orbitals": {"the start in PBEsol": 245, "r²SCAN": 446, "LAK": 555, "HSE06": 2524}, "run_times": ["r²SCAN ground state, with core levels and field gradients, in VASP, 2 runs (168 atoms): 601 to 779 s each on 16 vCPUs (AMD EPYC, Intel Xeon).", "single points with a core hole in r²SCAN, then LAK, then HSE06, in VASP, 3 runs (168 atoms): 3,553 to 4,116 s each on 16 vCPUs (AMD EPYC, Intel Xeon).", "LAK ground state, with core levels and field gradients, in VASP (168 atoms): 669 s on 16 vCPUs (Intel Xeon).", "HSE06 ground state, with core levels and field gradients, in VASP (168 atoms): 2,346 s on 16 vCPUs (Intel Xeon)."]}